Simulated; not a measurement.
{"formula": "Sm2Cr2C3", "space_group": "C2/m", "property": "electric field gradients and quadrupole couplings", "method": {"name": "r²SCAN", "program": "our DFT code", "known_error": "In our tests on 74 crystals, none a known magnet or with a U, 83 quadrupole couplings lay typically 10% from the measured ones, but small ones can be far off, and in four salts with nearly degenerate d orbitals Fe's Mössbauer splittings were mostly 1.6 to 3 times too large."}, "notes": ["The gradients are for atoms at rest. Vzz is the tensor's principal value of largest size. A coupling is the size of eQVzz/h, for the isotope's tabulated quadrupole moment Q (Stone, IAEA, INDC(NDS)-0833, 2021). A site's number counts its element's sites in the structure's order.", "The gradients are those of the magnetic state, whose order, uneven filling of the orbitals or slight distortion can give a site a gradient or an asymmetry that the structure's symmetry forbids. Where it makes a site's atoms differ, the largest is given. An NQR line leaves out the hyperfine field of that order, which would split it.", "In our tests on five metals of lanthanides with 4f in the core, each relaxed in both codes, our DFT code's and VASP's gradients at atoms other than the lanthanide and Pt differed by up to a quarter, and small ones and their asymmetries by more.", "Any hyperfine field from the 4f moments of Sm is left out.", "The remaining notes are on the crystal's structure and ground state.", "Sm is calculated as trivalent, with its 4f electrons held in the core, so their moment and levels are left out. Its PAW file is pslibrary's, regenerated with an added f projector that was set by agreement with VASP.", "r²SCAN puts the magnetic metals Cr, Fe and Co too low in energy beside many of their compounds, so one that has been made can seem unstable, most of all where that element is among its competing phases.", "r²SCAN can give a metal moments that are too large, or that the real one lacks, and can choose the wrong order."], "caution": "Some of these results are doubtful; see the notes after them.", "values": {"sites": {"Sm": {"Vzz_1e21_V_per_m2": null}, "Cr": {"Vzz_1e21_V_per_m2": 2.09, "asymmetry": 0.33, "Vzz_axis": "towards a neighbouring C", "isotope": "53Cr", "quadrupole_coupling_size_MHz": 7.58, "highest_NQR_line_MHz": 3.86}, "C1": {"Vzz_1e21_V_per_m2": -1.69, "asymmetry": 0.8}, "C2": {"Vzz_1e21_V_per_m2": -1.28, "asymmetry": 0.85}}}, "structure": {"cell": {"a": 10.396, "b": 3.475, "c": 5.672, "beta": 105.15}, "sites": [["Sm", "4i", 0.3973, 0, 0.6812], ["Cr", "4i", 0.1578, 0, 0.896], ["C", "2a", 0, 0, 0], ["C", "4i", 0.2929, 0, 0.2177]], "relaxed_in": "r²SCAN", "starting_structure": "a calculated one from the Materials Project"}, "ground_state": {"method": "r²SCAN", "program": "our DFT code", "energy_above_hull_meV_per_atom": 10, "magnetic_order_without_4f_moments": "antiferromagnetic"}, "notes_on_the_results": {"notes": ["In 10²¹ V/m², Vzz comes out as −14.7 (asymmetry 0.66) at Sm. That isn't given as a value, since the 4f electrons are frozen as a round shell, which leaves out their own gradient.", "By Löwdin's projections, Cr's d orbitals hold 5.01 electrons, and dxy + dx²−y² − (dxz + dyz)/2 − dz² is +0.18, with z along the axis of Vzz. These counts move charge from anions to cations, so they compare only between sites with like neighbours, and to about 0.03 electron. A positive imbalance makes Vzz more positive, but uneven p orbitals, which aren't counted, often outweigh it.", "At C1 and C2, a coarser mesh of k-points may change the gradient by up to a quarter, or by 0.04 × 10²¹ V/m² where it is small.", "Where the asymmetry is near 1, Vzz's sign and axis say little."]}, "run_times": {"this_property": ["Our DFT code, r²SCAN single point with electric field gradients, 2 runs (14 atoms, spin-polarised): 60 s (450 k-points) and 81 s (960 k-points) on 16 vCPUs (AMD EPYC).", "Our DFT code, r²SCAN single point (14 atoms, 480 k-points, spin-polarised): 54 s on 16 vCPUs (AMD EPYC).", "Together these used 52 vCPU-minutes."]}}